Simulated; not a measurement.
{"formula": "CePdTl", "space_group": "P-62m", "property": "surface energy and work function", "of": {"face": "(1 0 -1 0)", "termination": "half a plane of CePdTl, with Tl at 1.78 Å beneath it as cut"}, "method": {"name": "r²SCAN on a slab", "program": "dft", "known_error": "In our r²SCAN tests on four faces of Fe and Ni, work functions were 0.25 to 1.0 eV too low, and Fe's mean surface energy matched measurement; other magnets' are untested."}, "notes": ["The slab was started in the crystal's magnetic order, and no other was tried at the face.", "Its f electrons can settle in other orbitals than the crystal's, which isn't checked directly. In our tests that moved a metal's surface energy by about 0.1 J/m², and made an oxide's far too high.", "The surface stress is rough: in our test on one face of a metal, it went from 0.8 to 1.9 N/m with the mesh and the thickness.", "The moments are sizes, for each element's outermost atoms, however deep those lie. Each is within a sphere whose radius is about 0.4 of its atom's shortest bond, so a change in that bond at the face changes the value by that alone.", "The cut leaves half of one plane on each side, and a face that ends in a whole plane can have very different values.", "The cut breaks 15.9 Ce–Tl (3.29 to 3.46 Å), 12.7 Pd–Tl (2.86 to 2.97 Å), 9.6 Ce–Pd (3.11 to 3.23 Å) and 3.2 Ce–Ce (3.97 Å) bonds per nm², for the two new faces together.", "The slab is bare and stoichiometric. A learned potential (PET-OMat) chose its cut and starting positions, from which r²SCAN relaxed it. A reconstruction may have been missed, and no other thickness was tried.", "The values leave out spin–orbit coupling.", "The remaining notes are on the crystal's structure and ground state.", "r²SCAN leaves the 4f electron of trivalent Ce at the Fermi level, which can make an insulator a metal. A partly filled 4f shell has several states in r²SCAN, and a calculation can end in one that is up to 0.1 eV per atom above the lowest.", "r²SCAN can give a metal moments that are too large, or that the real one lacks, and can choose the wrong order."], "caution": "Some of these results are doubtful; see the notes after them.", "values": {"surface_energy_J_per_m2": 1.18, "work_function_eV": 3.2, "tensile_surface_stress_averaged_over_directions_N_per_m": 0.8, "outer_atoms_move_out_from_slab_middle_A": {"Ce": -0.28, "Pd": -0.57, "Tl": 0.0}, "moment_within_spheres_of_topmost_atoms_μB": {"Ce": 1.08}, "their_moment_within_spheres_in_the_crystal_μB": {"Ce": 0.98}}, "structure": {"cell": {"a": 7.914, "c": 3.966}, "sites": [["Ce", "3f", 0.4079, 0, 0], ["Pd", "1a", 0, 0, 0], ["Pd", "2d", "1/3", "2/3", 0.5], ["Tl", "3g", 0.7401, 0, 0.5]], "relaxed_in": "r²SCAN", "starting_structure": "a measured one from the Crystallography Open Database", "slab": {"atoms": 36, "thickness_A": 13.7, "surface_cell": {"a": 7.91, "b": 7.93, "gamma": 90.0}}}, "ground_state": {"method": "r²SCAN", "program": "dft", "energy_above_hull_meV_per_atom": 0, "magnetic_order": "antiferromagnetic", "kind_of_order_is_decided_in_this_method": false}, "notes_on_the_results": {"notes": ["Those differ slightly, which adds to the error of any difference between the runs, and can by itself fail a check.", "Another cut of this face, which the learned potential puts about as low or lower, wasn't calculated to the end or failed a check.", "The remaining notes are on the crystal's structure and ground state.", "Learned potentials relaxed some other structures of this formula and put them higher, and DFT didn't calculate them, so one may still be lower.", "The magnetic order is undecided, since the lowest states are too close to rank with confidence.", "Spin–orbit coupling takes the ground state's density of states at the Fermi level from 0.86 to 1.25 per eV per atom. So large a change may come from a sharp peak, and is then unreliable."]}, "run_times": {"this_property": ["The learned potential PET-OMat, first guess at the structure, which DFT may not use (18 atoms): 10 s on 4 vCPUs (Intel Xeon).", "The learned potential PET-OMat, screening and relaxations of candidate slabs, 3 runs (at most 96 atoms): from 60 s (1 face) to 2.7 min (8 faces) on 16 vCPUs, summing to 5.0 min.", "r²SCAN relaxation in a fixed cell, 2 runs (spin-polarised, cell with vacuum): 25 min (36 atoms, 25 k-points, 8 steps) and 28 min (54 atoms, 15 k-points, 10 steps) on 16 vCPUs (AMD EPYC).", "r²SCAN single point, 3 runs (spin-polarised): from 8.9 min (36 atoms, 49 k-points, cell with vacuum) to 31 min (54 atoms, 28 k-points, cell with vacuum) on 16 vCPUs (AMD EPYC), summing to 50 min.", "r²SCAN relaxation in a fixed cell, with its SCF unconverged, 4 runs (spin-polarised, cell with vacuum): from 15 min (36 atoms, 25 k-points) to 2.3 h (54 atoms, 15 k-points) on 16 vCPUs (AMD EPYC), summing to 4.3 h.", "r²SCAN relaxation in a fixed cell, out of memory (54 atoms, 15 k-points, spin-polarised, cell with vacuum): 2 s on 32 vCPUs (Intel Xeon).", "r²SCAN relaxation in a fixed cell, 2 runs (36 atoms, 25 k-points, spin-polarised, cell with vacuum): 84 min (5 steps) and 2.7 h (6 steps) on 32 vCPUs.", "r²SCAN single point, with its SCF unconverged, 3 runs (spin-polarised): from 20 min (18 atoms, 490 k-points) to 57 min (36 atoms, 49 k-points, cell with vacuum) on 16 vCPUs (AMD EPYC), summing to 1.8 h.", "r²SCAN single point, 3 runs (spin-polarised): from 14 min (18 atoms, 490 k-points) to 2.2 h (36 atoms, 49 k-points, cell with vacuum) on 32 vCPUs, summing to 3.4 h.", "r²SCAN single point (18 atoms, 441 k-points, spin-polarised): 11 min on 16 vCPUs (AMD EPYC).", "Together these used 371 vCPU-hours.", "These runs were for 5 cuts of its faces together."]}}